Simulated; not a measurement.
{"formula": "RbAlF4", "space_group": "I4/mcm", "property": "orbital make-up of the electronic states", "method": {"name": "r²SCAN, with Löwdin's projections of the states", "program": "our DFT code", "known_error": "In our tests on 61 crystals, our DFT code and VASP agreed within 0.05 eV on a centre and 1 point on a share nine times in ten, but another choice of orbitals often changes a share by 10 to 60% of itself, and typically moves a centre by 0.1 eV, or by 0.3 for an early metal's d and 0.7 for a metal's p."}, "notes": ["Our DFT code projects the states on free atoms' orbitals, made orthogonal by Löwdin's method, and our own script averages over energy, so counts and shares are approximate.", "A shell's centre is the mean energy of the middle 80% of its filled states, over all its element's atoms, and its marks are the means around their 10% and 90% points. Its count includes its share of the bonds, so a formally empty shell has one too.", "What a shell has below the lowest energy that is counted, as in the 2s bands of N, O and F, is left out, so its count can be short.", "Energies are from the valence-band top, and states are counted down to −12 eV, or −17 for Rb 4p. A shell may have gaps between its marks, so its centre is a mean and needn't be a level. Weight in a distant band can pull a mark far out, and the centre too.", "The shares of the highest filled and the lowest empty state are means over any states that are degenerate with them. Those within 0.3 eV can differ, since a flatter band nearby can outweigh that state.", "These states are calculated without spin–orbit coupling, which would split Rb 4p.", "The remaining notes are on the crystal's structure and ground state.", "A real form can lie above another if it is made at high pressure or temperature. DFT can also misrank two forms, as r²SCAN puts rutile above anatase, and hcp Co above bcc.", "The gap of a halide in r²SCAN is typically 25 to 35% too narrow, by our tests."], "caution": "Some of these results are doubtful; see the notes after them.", "values": {"filled_shells": {"Rb 4p": {"electrons_per_atom": 6.0, "centre_eV": -6.58, "lower_mark_eV": -7.0, "upper_mark_eV": -6.1}, "Al 3p": {"electrons_per_atom": 0.5, "centre_eV": -3.57, "lower_mark_eV": -5.6, "upper_mark_eV": -1.2}, "F 2p": {"electrons_per_atom": 5.7, "centre_eV": -1.7, "lower_mark_eV": -4.3, "upper_mark_eV": -0.2}}, "shares_within_0.3_eV_of_the_valence_band_top_percent": {"F 2p": 99, "the rest": 1}, "shares_within_0.3_eV_of_the_conduction_band_bottom_percent": {"F 2p": 1, "Al 3p": 1, "the rest": 98}, "shares_of_the_highest_filled_state_percent": {"F 2p": 99, "the rest": 1}, "shares_of_the_lowest_empty_state_percent": {"the rest": 100}}, "structure": {"cell": {"a": 11.682, "c": 12.531}, "sites": [["Rb", "4a", 0, 0, 0.25], ["Rb", "16l", 0.1595, 0.6595, 0.1864], ["Al", "4d", 0, 0.5, 0], ["Al", "16k", 0.0767, 0.2077, 0], ["F", "8g", 0, 0.5, 0.1395], ["F", "8h", 0.2808, 0.7808, 0], ["F", "16k", 0.0013, 0.6558, 0], ["F", "16k", 0.0665, 0.8578, 0], ["F", "32m", 0.0795, 0.2091, 0.1404]], "relaxed_in": "r²SCAN", "starting_structure": "a measured one from the Crystallography Open Database"}, "ground_state": {"method": "r²SCAN", "program": "our DFT code", "energy_above_hull_meV_per_atom": 6, "magnetic_order": "none"}, "notes_on_the_results": {"notes": ["The highest energy at which Rb 4p holds most of the states is −6.20 eV, and the next band begins 0.10 eV above that.", "The rest of the states lies in shells that aren't named, such as most elements' outer s, or in no orbital, as between the atoms. At the conduction-band bottom it is so large that the named shells are a poor description. Most metals' empty p shells aren't projected on, so their neighbours' counts and shares take in part of that weight.", "The remaining notes are on the crystal's structure and ground state.", "The crystal's relaxation began in space group I-4c2 with 60 atoms in the primitive cell, and ended within 0.03 Å of the higher symmetry of space group I4/mcm.", "The crystal lies 6 meV per atom above another structure of this formula, a measured one (COD 1000455) in space group P4/mbm."]}, "run_times": {"this_property": ["Our DFT code, r²SCAN single point with density of states (60 atoms, 3×3×3 k-mesh, 7×7×7 k-mesh for the density of states): 2.5 min on 16 vCPUs (Intel Xeon)."]}}